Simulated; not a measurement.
{"formula": "BaAg2SiSe2S2", "space_group": "C2", "property": "effective masses", "method": {"name": "r²SCAN+rVV10 without spin–orbit coupling or phonons, as the bare bands' conductivity masses, averaged over each edge's carriers at 300 K", "program": "The DFT code and BoltzTraP2 26.3.1", "known_error": "In our tests against HSE06 with spin–orbit coupling, r²SCAN's mean masses were 8% off for the electrons of 12 semiconductors and 13% off for the holes of nine, which were mostly too light."}, "notes": ["A carrier's mass is the harmonic mean over directions.", "The distance to the next band is the least at one k-point, among the states within 0.1 eV of the edge.", "Coordinates of k are in the reciprocal axes of the conventional cell.", "The remaining notes are on the crystal's structure and ground state.", "r²SCAN+rVV10 puts Cu's and Ag's filled d levels too high, so such a compound's gap is typically 0.6 to 1.1 eV too narrow, and can close."], "values": {"electron_mass_mₑ": 0.26, "electron_masses_by_direction_mₑ": {"along b": 0.19, "at 7° from c": 0.26, "at 7° from the normal to the bc plane": 0.41}, "electron_density_of_states_mass_mₑ": 0.26, "effective_density_of_conduction_states_at_300_K_per_cm3": 3.4e+18, "conduction_bottom_at": "Γ", "distance_to_the_next_conduction_band_eV": 1.45, "hole_mass_mₑ": 0.42, "hole_masses_by_direction_mₑ": {"along b": 0.34, "at 15° from the normal to the ab plane": 0.37, "at 15° from a": 0.7}, "hole_density_of_states_mass_mₑ": 0.43, "effective_density_of_valence_states_at_300_K_per_cm3": 7.1e+18, "valence_top_at": "zone-boundary point k = (1, 0, 0)", "distance_to_the_next_valence_band_eV": 1.47}, "structure": {"cell": {"a": 10.534, "b": 6.846, "c": 7.009, "beta": 130.06}, "sites": [["Ag", "4c", 0.197, 0, 0.6848], ["Ba", "2a", 0, 0.0231, 0], ["Si", "2b", 0, 0.4932, 0.5], ["Se", "4c", 0.1475, 0.6894, 0.8432], ["S", "4c", 0.1583, 0.3188, 0.48]], "relaxed_in": "r²SCAN+rVV10", "starting_structure": "a calculated one from the Open Quantum Materials Database"}, "ground_state": {"method": "r²SCAN+rVV10", "program": "dft", "energy_above_hull_meV_per_atom": 12, "magnetic_order": "none"}, "run_times": {"this_property": ["r²SCAN+rVV10 single point with band energies, 5 runs (8 atoms, 60 k-points): from 9 s (bands at 88 k-points) to 24 s (bands at 320 k-points) on 16 vCPUs (AMD EPYC), summing to 90 s.", "BoltzTraP2, band interpolation and Boltzmann transport (8 atoms, 2 bands, 480 irreducible k-points): 6 s on 4 vCPUs (AMD EPYC).", "Together these used 24 vCPU-minutes."]}}